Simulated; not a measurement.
{"formula": "Y2ScPd2", "space_group": "P4/mbm", "property": "optical response and colour of a metal", "method": {"name": "r²SCAN", "program": "dft", "known_error": "In our tests on 21 metals, its reflectance near 633 nm missed the measured one by 4 percentage points in the median, but by 19 to 28 in copper, TiN and AuAl₂, and in an earlier test by 38 in VN."}, "notes": ["The spectrum is that of independent particles, without local fields or spin–orbit coupling. The free electrons' damping isn't calculated, but taken as 0.1 eV. The transitions between bands are smeared by 0.1 eV, and their lifetimes, which would smooth peaks and dips, are left out.", "A reflectance is a flat surface's at normal incidence, and the colour is that of its mirror reflection in daylight. They and ε are means over polarisations. The film is free-standing and has that mean ε, and the sunlight is AM1.5G. The sphere is far smaller than the wavelength, and a value for a range is a mean over photon energy. The dip is the lowest clear local minimum from 390 to 750 nm, and its place is only rough.", "The lowest plasmon is taken as the first energy at which ε₁ rises through zero with an ε₂ under 2, or under 5 if that zero is sharp. The strongest peak of energy loss can lie far higher. Over 8 eV ε₁ often grazes zero, so the plasmon can be many eV wide, and another zero could have counted. Its energy hasn't been tested against measurement."], "structure": {"cell": {"a": 7.487, "c": 4.06}, "sites": [["Y", "4g", 0.169, 0.669, 0], ["Sc", "2b", 0, 0, 0.5], ["Pd", "4h", 0.3655, 0.8655, 0.5]], "relaxed_in": "r²SCAN", "starting_structure": "a calculated one from the Open Quantum Materials Database"}, "values": {"unscreened_plasma_energy_of_free_electrons_eV": 2.44, "least_unscreened_plasma_energy_over_polarisations_eV": 2.0, "polarisation_of_plasmon_and_onset": "along c", "lowest_plasmon_eV": 10.68, "interband_onset_eV": null, "reflectance_percent": {"450 nm": 42, "550 nm": 55, "633 nm": 59, "650 nm": 60}, "permittivity_at_633_nm": {"ε1": -5.9, "ε2": 16}, "dip_in_reflectance": {"wavelength_nm": 420, "reflectance_percent": 34}, "interband_ε2": {"0.5 eV": 89, "0.75 eV": 50, "1 eV": 36, "1.25 eV": 27, "1.5 eV": 24, "2 eV": 16, "3 eV": 7.8, "5 eV": 5.2}, "plasmonic_quality_−ε1/ε2_at_633_nm": 0.36, "colour_CIELAB": {"L*": 79, "a*": -3, "b*": 13, "C*": 14}, "sunlight_absorbed_by_an_opaque_piece_percent": 41, "daylight_through_a_10_nm_film_percent": 32, "width_of_hyperbolic_range_eV": 0.0, "absorption_of_a_small_sphere_in_water_um2_per_um3": {"400 to 700 nm": 24, "700 to 1350 nm": 5.5}, "mean_interband_ε2_from_800_to_2500_nm": 41}, "ground_state": {"method": "r²SCAN", "program": "dft", "energy_above_hull_meV_per_atom": 33, "magnetic_order": "none"}, "notes_on_the_results": {"notes": ["The free electrons' plasma energy is 2.44 eV (2.0 across c and 3.1 along c). The plasmon is given for light polarised along c, where the crystal conducts best. That polarisation's ε₁ first rises through zero at 2.77 eV, but with an ε₂ of 6.6 that is too damped to count as a plasmon. The lowest zero that is sharp, or has little loss, is the plasmon at 10.68 eV.", "Up to 8 eV, the mean ε₂ of the transitions between bands has a local peak of 11 at 4.0 eV. For light polarised along c, the ε₂ of the transitions between bands is already over 1 at 0.3 eV, the lowest energy that is looked at, so no onset is given. A clear window, in which it stays under 1 just above the plasmon, is looked for only where the plasmon lies under 5 eV.", "Between 0.5 and 5 eV, a small sphere of it in water absorbs with its most prominent peak at 2.76 eV, where its cross-section for each volume is 36 μm² per μm³ and ε is −2.1 + 7.8i for the polarisation that absorbs most. By 5 eV that cross-section has risen further, to 104. The sphere's plasmon needs ε₁ near −3.5 and a small ε₂.", "From 3.50 eV to 4.02 eV, ε₁ is negative for one polarisation and positive for another, and that is the widest of several such stretches. But to count as hyperbolic it has to be larger in size than ε₂ in both, and no such range is 0.05 eV wide. Within that stretch it comes nearest at 3.92 eV, where ε is −0.95 + 11i across c and 0.96 + 11i along c."]}, "run_times": {"this_property": ["r²SCAN single point with independent-particle optics (10 atoms, 252 k-points, 63-point k-mesh for the optics, 187 bands, k·p interpolation between the k-points): 73 s on 4 vCPUs (AMD EPYC)."]}}